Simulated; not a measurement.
{"material": "amorphous SiO₂/largely crystalline HfO₂ with an oxide layer of 75% Ce and 25% Ta", "family": "dipole layers between amorphous silica and largely crystalline hafnia", "design": {"dopant": "Ce", "codopant": "Ta", "share": 25}, "added_cations_1e14_per_cm2": {"Ce": 5.44, "Ta": 1.81}, "method": "Learned potentials made this structure. NEP89 quenched the two films, and PET-MAD relaxed them, and then, with every mass set to 25 u, melted the middle of the stack at 5000 K, held it at 3200 K for 4.5 ps, cooled it to 1400 K in 9 ps and then to 100 K, and relaxed it. r²SCAN at 500 eV (PAW, Γ point, dipole correction) then relaxed it for up to 12 steps, towards 0.12 eV/Å. Atoms tagged 0 stayed where the potentials put them, and those tagged 2 moved as one body. The undoped stacks' and crystalline oxides' values were calculated beforehand in the DFT code, with the same PAW files. A threshold shift is the vacuum step of a blank, which is the same stack with a layer of HfO₂, less this stack's.", "check_against_measurements": "This method missed its check: for six elements, differences between mean shifts were 0.32 V off, where 0.25 was allowed and predicting no change gives 0.44. That supports a large change's direction, and not its size. The other quantities are unchecked. No measured shift was compared for Ce.", "limits": "There is no silicon channel, gate metal or fixed charge, and the layer was put at the interface by hand. The potentials have no explicit long-range electrostatics. PET-MAD's energies favour large dipoles more than r²SCAN's do, so it probably exaggerates differences between layers. The slab's free faces can set its gap. The melt's height is fixed by an assumed volume for each oxide, which the added thickness mostly repeats.", "note": "This is one small glass. Its step scatters from glass to glass by 0.6 to 1.2 V, depending on the layer, so only the mean of many is a prediction. A state's shares are as the DFT code divides it among the atoms, and another division would give other shares.", "zero_of_the_shifts": "The blank only adds HfO₂ to HfO₂, which should shift nothing, yet its vacuum step lies 0.26 ± 0.05 V from that of the stack with no layer, for an unknown cause. So the zero of these shifts is unsure by about that much, and those from the blank were mostly more negative than the measured ones.", "threshold_shift_of_all_cells_V": {"mean": -0.373, "standard_error": 0.055, "cells": 120, "mean_from_the_stack_with_no_layer": -0.098}, "r2SCAN": {"vacuum_step_hafnia_less_silica_eV": -1.663, "slab_gap_eV": 1.15, "highest_filled_state_shares": {"O": 0.95, "Si": 0.0, "Hf": 0.05, "Ce": 0.0, "Ta": 0.0}, "lowest_empty_state_shares": {"O": 0.03, "Si": 0.0, "Hf": 0.0, "Ce": 0.97, "Ta": 0.0}, "threshold_shift_V": 0.573, "largest_force_left_eV_per_angstrom": 0.289, "dopants": {"Ce": {"effective_coordination_number": 4.49, "oxygen_bond_angstrom": 2.212, "share_of_its_oxygens_on_Si": 0.2, "share_of_its_oxygens_on_Hf": 0.68}, "Ta": {"effective_coordination_number": 5.39, "oxygen_bond_angstrom": 1.95, "share_of_its_oxygens_on_Si": 0.18, "share_of_its_oxygens_on_Hf": 0.64}}, "Si_O_Si_bridges": 44, "oxygens_on_one_Si": 8, "O_O_bonds": 0}, "structure_from_the_learned_potentials": {"cell_angstrom": [10.5, 10.5, 30.0], "elements": "O O O Si O O Si Si O O O O O O Si O O Si Si O O O Si O O Si Si Si Si O O O Si Si O O O O O O O O O Si O Si O O O O O O Si Si Si O Si O Si O Si O O Si O Si Si O O O O O O O Hf Hf O O O Hf O O O Hf O Hf Hf O O O O Hf O Hf O O Hf O Hf O Hf O O Hf O Hf O O O O O O Hf O O O O Hf Hf Hf O O O O O Hf O Hf O O O Hf Hf Hf O O Hf O Hf O O O O O Ce O O Ce O O Ce Ce O O O Ta Ce O O O O O O Ta O O O Ce O", "tags": "0101010001001100011110011111000000101000011100110011001110000000111100112121111221111222211111112111122221221222211122112221111212112112212211211111111111111111111111111", "positions_angstrom": [[1.491, 1.993, 8.947], [2.25, 4.416, 10.137], [9.067, 2.102, 5.441], [6.366, 8.949, 10.727], [9.126, 8.83, 7.599], [0.956, 5.528, 11.959], [10.117, 4.784, 8.323], [3.852, 3.66, 6.61], [1.049, 8.034, 7.665], [4.859, 8.586, 10.309], [8.272, 7.332, 5.598], [5.706, 0.946, 8.168], [7.576, 2.063, 9.999], [0.435, 10.112, 8.979], [5.2, 6.271, 7.224], [8.322, 10.027, 5.403], [3.523, 3.583, 8.17], [0.809, 0.859, 9.873], [10.021, 4.937, 11.448], [9.966, 3.533, 19.746], [9.329, 8.655, 12.313], [2.605, 4.09, 5.698], [10.39, 8.672, 8.601], [1.871, 0.453, 10.996], [8.984, 6.107, 11.783], [8.707, 2.115, 11.199], [6.233, 9.258, 13.769], [7.332, 1.623, 13.849], [1.323, 4.971, 6.072], [8.034, 4.657, 5.795], [4.728, 7.453, 6.219], [4.507, 6.543, 8.672], [7.152, 0.854, 8.919], [3.943, 8.838, 6.514], [2.708, 7.056, 10.384], [4.949, 4.838, 6.52], [10.054, 4.674, 9.872], [9.481, 3.463, 7.619], [6.614, 1.457, 5.722], [8.233, 0.871, 7.7], [0.058, 4.29, 5.333], [7.106, 10.001, 9.752], [6.301, 9.563, 12.199], [3.802, 7.804, 9.374], [1.112, 4.947, 7.7], [1.286, 8.006, 6.053], [9.989, 1.408, 10.575], [3.601, 2.282, 10.582], [4.82, 10.1, 6.088], [6.773, 6.34, 7.486], [8.394, 2.385, 14.789], [9.945, 7.811, 9.898], [9.26, 3.594, 6.002], [5.319, 1.043, 6.578], [2.708, 3.046, 9.434], [7.366, 7.686, 10.69], [2.818, 1.494, 11.812], [9.29, 6.03, 7.683], [9.034, 8.709, 5.974], [0.013, 8.662, 5.325], [8.076, 6.075, 6.602], [2.578, 8.879, 5.664], [1.52, 6.485, 5.575], [8.101, 0.973, 6.077], [8.2, 1.276, 12.479], [2.454, 5.603, 11.212], [8.914, 7.612, 11.165], [3.093, 8.681, 19.156], [3.565, 8.89, 8.094], [4.25, 2.17, 6.182], [3.81, 0.661, 12.781], [4.68, 9.029, 14.218], [6.866, 5.35, 23.969], [7.05, 2.192, 18.424], [4.154, 5.587, 24.069], [4.551, 8.856, 20.473], [0.288, 1.817, 21.909], [4.328, 1.503, 18.534], [0.884, 3.736, 15.529], [4.27, 1.684, 24.108], [8.178, 0.236, 24.111], [2.269, 0.922, 20.574], [8.155, 10.219, 17.415], [1.44, 7.366, 19.567], [0.146, 5.869, 18.804], [6.935, 7.278, 23.282], [1.372, 3.543, 22.5], [5.232, 7.3, 24.502], [10.452, 3.468, 24.088], [8.121, 1.358, 21.669], [2.636, 6.578, 21.13], [8.35, 2.307, 19.898], [8.318, 6.918, 19.09], [10.173, 10.218, 17.321], [9.782, 1.038, 19.046], [6.14, 9.088, 19.168], [9.528, 9.058, 23.904], [2.387, 3.626, 20.673], [3.842, 5.129, 20.208], [1.925, 3.104, 17.966], [3.073, 1.566, 16.895], [7.994, 8.036, 24.675], [8.281, 6.16, 22.138], [9.144, 5.087, 23.663], [5.661, 1.934, 22.675], [0.99, 2.083, 19.397], [2.684, 2.094, 23.027], [4.864, 5.374, 22.254], [0.404, 8.5, 18.206], [2.3, 5.0, 23.506], [2.949, 10.476, 24.268], [8.453, 8.991, 22.194], [6.356, 3.856, 22.521], [3.835, 6.184, 16.076], [3.226, 9.333, 21.972], [2.708, 6.136, 18.557], [10.227, 6.747, 24.148], [4.143, 8.914, 23.738], [4.134, 1.808, 20.432], [6.725, 6.471, 15.558], [4.601, 3.635, 24.583], [5.462, 10.495, 24.229], [7.989, 3.274, 23.567], [8.554, 6.006, 15.986], [0.081, 7.153, 20.995], [9.342, 5.538, 20.4], [5.096, 3.519, 20.721], [9.355, 1.779, 23.445], [5.266, 0.262, 20.884], [0.176, 0.33, 24.056], [5.249, 6.81, 19.959], [2.415, 4.81, 16.916], [6.798, 0.094, 22.603], [9.979, 6.806, 17.109], [6.022, 2.479, 13.377], [2.847, 7.328, 23.964], [1.657, 0.198, 22.535], [1.589, 9.747, 13.15], [1.264, 6.805, 22.757], [5.768, 8.748, 22.335], [7.705, 4.048, 20.858], [10.492, 4.971, 22.068], [0.806, 8.774, 22.871], [5.908, 4.757, 14.972], [10.411, 8.946, 14.133], [7.012, 7.916, 14.204], [4.229, 4.321, 18.354], [0.173, 2.399, 14.357], [6.034, 8.013, 16.879], [6.466, 5.663, 17.575], [6.224, 0.08, 17.266], [5.766, 3.579, 17.168], [3.595, 5.257, 12.314], [2.048, 2.588, 12.743], [6.887, 0.115, 14.474], [6.552, 7.259, 18.635], [4.374, 3.742, 13.744], [3.59, 3.454, 15.894], [9.647, 8.515, 16.054], [1.171, 6.315, 16.309], [10.334, 0.382, 15.374], [3.886, 10.136, 16.487], [5.412, 1.739, 16.161], [3.05, 10.104, 14.288], [2.36, 1.199, 15.036], [9.367, 3.499, 11.956], [2.0, 8.738, 15.304], [3.284, 7.966, 16.832], [1.455, 0.694, 17.796]]}, "structure_after_r2SCAN": {"cell_angstrom": [10.5, 10.5, 30.0], "elements": "O O O Si O O Si Si O O O O O O Si O O Si Si O O O Si O O Si Si Si Si O O O Si Si O O O O O O O O O Si O Si O O O O O O Si Si Si O Si O Si O Si O O Si O Si Si O O O O O O O Hf Hf O O O Hf O O O Hf O Hf Hf O O O O Hf O Hf O O Hf O Hf O Hf O O Hf O Hf O O O O O O Hf O O O O Hf Hf Hf O O O O O Hf O Hf O O O Hf Hf Hf O O Hf O Hf O O O O O Ce O O Ce O O Ce Ce O O O Ta Ce O O O O O O Ta O O O Ce O", "tags": "0101010001001100011110011111000000101000011100110011001110000000111100112121111221111222211111112111122221221222211122112221111212112112212211211111111111111111111111111", "positions_angstrom": [[1.491, 1.993, 8.947], [2.213, 4.488, 10.084], [9.067, 2.102, 5.441], [6.308, 9.054, 10.792], [9.126, 8.83, 7.599], [0.918, 5.571, 11.936], [10.117, 4.784, 8.323], [3.852, 3.66, 6.61], [1.049, 8.034, 7.665], [4.851, 8.602, 10.303], [8.272, 7.332, 5.598], [5.706, 0.946, 8.168], [7.581, 2.084, 9.974], [0.44, 10.108, 9.002], [5.2, 6.271, 7.224], [8.322, 10.027, 5.403], [3.523, 3.583, 8.17], [0.805, 0.863, 9.884], [9.983, 4.998, 11.427], [9.449, 4.035, 19.794], [9.384, 8.713, 12.362], [2.605, 4.09, 5.698], [10.39, 8.672, 8.601], [1.898, 0.477, 11.005], [8.953, 6.162, 11.782], [8.697, 2.156, 11.178], [5.966, 9.604, 13.77], [7.265, 1.859, 13.805], [1.323, 4.971, 6.072], [8.034, 4.657, 5.795], [4.728, 7.453, 6.219], [4.507, 6.543, 8.672], [7.152, 0.854, 8.919], [3.943, 8.838, 6.514], [2.717, 7.077, 10.409], [4.949, 4.838, 6.52], [10.023, 4.703, 9.867], [9.481, 3.463, 7.619], [6.614, 1.457, 5.722], [8.233, 0.871, 7.7], [0.058, 4.29, 5.333], [7.113, 10.019, 9.779], [6.06, 9.828, 12.184], [3.805, 7.808, 9.372], [1.112, 4.947, 7.7], [1.286, 8.006, 6.053], [9.989, 1.406, 10.623], [3.54, 2.384, 10.608], [4.82, 10.1, 6.088], [6.773, 6.34, 7.486], [8.336, 2.668, 14.679], [9.887, 7.849, 9.912], [9.26, 3.594, 6.002], [5.319, 1.043, 6.578], [2.67, 3.096, 9.418], [7.318, 7.812, 10.909], [2.644, 1.695, 11.802], [9.29, 6.03, 7.683], [9.034, 8.709, 5.974], [0.013, 8.662, 5.325], [8.076, 6.075, 6.602], [2.578, 8.879, 5.664], [1.52, 6.485, 5.575], [8.101, 0.973, 6.077], [8.143, 1.367, 12.482], [2.418, 5.621, 11.211], [8.902, 7.688, 11.22], [2.62, 9.13, 19.166], [3.565, 8.89, 8.094], [4.25, 2.17, 6.182], [3.634, 1.108, 12.939], [4.443, 9.628, 14.35], [6.373, 5.835, 24.026], [6.587, 2.611, 18.484], [3.66, 6.072, 24.125], [4.052, 9.284, 20.515], [-0.202, 2.306, 21.934], [3.932, 1.973, 18.471], [0.756, 4.188, 15.493], [3.777, 2.169, 24.165], [7.684, 0.72, 24.167], [1.848, 1.459, 20.635], [7.71, 10.656, 17.496], [0.954, 7.812, 19.631], [-0.375, 6.371, 18.848], [6.442, 7.762, 23.339], [0.878, 4.028, 22.556], [4.739, 7.785, 24.558], [9.958, 3.952, 24.145], [7.631, 1.848, 21.736], [2.187, 7.134, 21.19], [7.864, 2.786, 19.973], [7.816, 7.444, 19.132], [9.721, 10.701, 17.474], [9.301, 1.52, 19.162], [5.54, 9.554, 19.106], [9.035, 9.542, 23.96], [1.829, 4.178, 20.725], [3.343, 5.607, 20.296], [1.43, 3.588, 18.058], [2.502, 2.038, 17.047], [7.501, 8.52, 24.732], [7.788, 6.645, 22.194], [8.651, 5.572, 23.719], [5.168, 2.418, 22.732], [0.488, 2.607, 19.536], [2.191, 2.578, 23.083], [4.371, 5.859, 22.31], [0.01, 8.971, 18.233], [1.806, 5.484, 23.562], [2.455, 10.961, 24.324], [7.96, 9.476, 22.25], [5.862, 4.34, 22.577], [3.462, 6.633, 16.201], [2.746, 9.848, 22.013], [2.2, 6.576, 18.616], [9.734, 7.232, 24.205], [3.65, 9.399, 23.795], [3.72, 2.244, 20.418], [6.268, 6.824, 15.604], [4.108, 4.119, 24.64], [4.968, 10.98, 24.285], [7.496, 3.759, 23.624], [8.105, 6.458, 16.075], [-0.406, 7.634, 21.05], [8.835, 6.033, 20.459], [4.585, 3.972, 20.797], [8.862, 2.264, 23.502], [4.821, 0.717, 20.883], [-0.317, 0.814, 24.112], [4.76, 7.275, 19.972], [2.009, 5.226, 16.954], [6.304, 0.579, 22.659], [9.546, 7.302, 17.131], [5.957, 2.711, 13.355], [2.354, 7.812, 24.021], [1.164, 0.682, 22.592], [1.032, 10.933, 13.454], [0.77, 7.289, 22.813], [5.275, 9.233, 22.392], [7.191, 4.532, 20.902], [9.988, 5.448, 22.116], [0.312, 9.258, 22.928], [5.526, 5.038, 15.044], [10.052, 9.613, 14.188], [6.593, 8.18, 14.178], [3.751, 4.776, 18.487], [0.095, 2.754, 14.269], [5.651, 8.454, 16.842], [5.969, 6.098, 17.619], [5.784, 0.496, 17.182], [5.296, 3.992, 17.297], [3.51, 5.231, 12.36], [1.745, 2.832, 12.535], [6.811, 0.372, 14.46], [6.061, 7.731, 18.632], [4.196, 3.751, 13.869], [3.32, 3.868, 16.13], [9.284, 9.023, 16.073], [0.789, 6.831, 16.39], [10.152, 0.918, 15.641], [3.271, 10.601, 16.472], [5.221, 2.156, 16.014], [2.76, 10.646, 14.451], [2.282, 1.916, 15.044], [9.304, 3.561, 11.92], [1.742, 9.067, 14.972], [2.701, 8.356, 16.87], [0.998, 1.159, 18.003]]}, "run_times": ["melt and quench of 2 cells with the learned potential PET-MAD, 64 runs (169 atoms): 2,068 to 5,326 s each on 4 vCPUs (AMD EPYC, Intel Xeon).", "r²SCAN relaxation, 127 runs (169 atoms): 461 to 5,617 s each on 16 vCPUs (AMD EPYC, Intel Xeon).", "HSE06 single point, 4 runs (169 atoms): 771 to 1,297 s each on 16 vCPUs (AMD EPYC, Intel Xeon)."]}